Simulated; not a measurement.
{"formula": "Na4SrCl6", "space_group": "Cmcm", "property": "band gap", "method": {"name": "HSE06, without phonons or spin–orbit coupling, but for the values that name the coupling", "program": "dft"}, "structure": {"cell": {"a": 4.003, "b": 13.054, "c": 19.936}, "sites": [["Na", "8f", 0, 0.0935, 0.1256], ["Na", "8f", 0, 0.3605, 0.0396], ["Sr", "4c", 0, 0.841, 0.25], ["Cl", "4a", 0, 0, 0], ["Cl", "4c", 0, 0.1823, 0.25], ["Cl", "8f", 0, 0.2701, 0.5882], ["Cl", "8f", 0, 0.4488, 0.164]], "relaxed_in": "r²SCAN", "starting_structure": "a calculated one from the Alexandria database"}, "values": {"band_gap_eV": 6.49, "gap_type": "direct", "valence_top_at": "Γ", "conduction_bottom_at": "Γ", "least_direct_gap_eV": 6.49, "band_gap_with_spin_orbit_eV": 6.47}, "ground_state": {"method": "r²SCAN", "program": "dft", "energy_above_hull_meV_per_atom": 15, "band_gap_eV": 5.9, "magnetic_order": "none"}, "notes_on_the_results": {"notes": ["The gap with spin–orbit coupling is HSE06's, less the 0.02 eV that the coupling takes from the gap in r²SCAN on this structure."], "on_the_method": {"known_error": "In our tests on 19 halides to which it gave over 6 eV, HSE06 was 2 eV narrower than the measured gap on average."}}, "run_times": {"this_property": ["HSE06 single point with band energies (22 atoms, 15 k-points, bands at 5 k-points): 38 s on 16 vCPUs (Intel Xeon).", "r²SCAN+SOC single point with band energies (22 atoms, 24 k-points, with a search for the band edges over many further k-points): 15 s on 16 vCPUs (Intel Xeon).", "Together these used 14 vCPU-minutes.", "Of these, the runs added for a study of the band edges with spin–orbit coupling (methods run: r²SCAN+SOC) used 4.0 vCPU-minutes.", "A calculation may also rest on runs that weren't added for it."]}}